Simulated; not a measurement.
{"formula": "C16H16CuN2O5", "space_group": "P-1", "property": "band gap and magnetic moments under pressure", "method": {"name": "r²SCAN+rVV10, from cells of slightly less and more volume with the shape and atoms relaxed, at 0 K", "program": "dft", "known_error": "In our tests of r²SCAN on nine mostly stiff crystals without moments, the gap's dE/d ln V was on average 1.0 eV from the measured one and its dE/dP 7 meV per GPa, though a soft crystal's error per GPa can be many times that, and those tests say nothing of a magnet's slopes."}, "notes": ["Its molecules, chains or layers are only weakly bound to one another, so the modulus, and any slope per GPa, is rough.", "The remaining notes are on the crystal's structure and ground state.", "r²SCAN binds monovalent Cu in oxides too weakly against divalent Cu and the metal, by about 0.1 eV for each Cu atom in our test against measurement. So it makes Cu₂O unstable against CuO and Cu, though the real one is stable.", "Without a U, the gap in r²SCAN+rVV10 of a compound with moments on an open d shell can be several times too narrow.", "r²SCAN+rVV10 can choose the wrong magnetic order, or give one to a crystal that really has none."], "caution": "Some of these results are doubtful; see the notes after them.", "values": {"gap_slope_with_pressure_meV_per_GPa": -5.3, "gap_slope_with_log_volume_eV": 0.07, "least_direct_gap_slope_with_log_volume_eV": 0.12, "log_moment_slope_with_log_volume": null, "hydrostatic_bulk_modulus_GPa": 13.5}, "structure": {"cell": {"a": 7.085, "b": 10.464, "c": 10.822, "alpha": 93.69, "beta": 106.28, "gamma": 102.72}, "sites": [["N", "2i", 0.1393, 0.3098, 0.0205], ["N", "2i", 0.2515, 0.4572, 0.2439], ["H", "2i", 0.0154, 0.1231, 0.9165], ["H", "2i", 0.023, 0.1966, 0.7054], ["H", "2i", 0.097, 0.3798, 0.5794], ["H", "2i", 0.119, 0.8929, 0.5114], ["H", "2i", 0.1038, 0.5399, 0.6518], ["H", "2i", 0.2815, 0.4652, 0.4381], ["H", "2i", 0.33, 0.4932, 0.6688], ["H", "2i", 0.2853, 0.5926, 0.903], ["H", "2i", 0.3868, 0.7082, 0.0821], ["H", "2i", 0.3647, 0.0945, 1.0082], ["H", "2i", 0.3932, 0.9211, 0.2475], ["H", "2i", 0.3604, 0.1008, 0.7277], ["H", "2i", 0.4345, 0.7088, 0.4873], ["H", "2i", 0.405, 0.1522, 0.3005], ["H", "2i", 0.4526, 0.7847, 0.7831], ["H", "2i", 0.4547, 0.0821, 0.5933], ["Cu", "2i", 0.1349, 0.2638, 0.1946], ["C", "2i", 0.0071, 0.944, 0.5252], ["C", "2i", 0.0739, 0.2265, 0.9098], ["C", "2i", 0.0811, 0.2688, 0.792], ["C", "2i", 0.1231, 0.1139, 0.3958], ["C", "2i", 0.159, 0.4023, 0.7871], ["C", "2i", 0.171, 0.4552, 0.6639], ["C", "2i", 0.2158, 0.4394, 0.0181], ["C", "2i", 0.2279, 0.4879, 0.9037], ["C", "2i", 0.2359, 0.8905, 0.9065], ["C", "2i", 0.281, 0.5225, 0.1446], ["C", "2i", 0.3073, 0.524, 0.3628], ["C", "2i", 0.366, 0.6575, 0.1635], ["C", "2i", 0.3922, 0.6594, 0.3887], ["C", "2i", 0.4217, 0.729, 0.2871], ["C", "2i", 0.4038, 0.0042, 0.9815], ["C", "2i", 0.5057, 0.875, 0.3058], ["O", "2i", 0.0569, 0.9078, 0.8851], ["O", "2i", 0.1031, 0.2273, 0.363], ["O", "2i", 0.2383, 0.0514, 0.3662], ["O", "2i", 0.273, 0.7852, 0.8708], ["O", "2i", 0.4585, 0.2332, 0.267]], "relaxed_in": "r²SCAN+rVV10", "starting_structure": "a measured one from the Crystallography Open Database"}, "ground_state": {"method": "r²SCAN+rVV10", "program": "dft", "energy_above_hull_meV_per_atom": 183, "band_gap_eV": 1.86, "magnetic_order": "antiferromagnetic", "kind_of_order_is_decided_in_this_method": false}, "notes_on_the_results": {"notes": ["With 2% less and more volume (steps of 0.02 in ln V), and the shape and atoms relaxed, in the same magnetic order, the pressure changes by +0.29 and −0.25 GPa, which is a bulk modulus of 13.5 GPa. Each 1% of volume changes a by 0.45%, b by 0.43% and c by 0.14%, and the angles too.", "The r²SCAN+rVV10 gap changes by −2 meV when squeezed and by +1 meV when stretched, so dE/d ln V is 0.07 eV and dE/dP is −5.3 meV per GPa.", "The least direct gap changes by −3 meV when squeezed and by +2 meV when stretched, so its dE/d ln V is 0.12 eV and its dE/dP is −8.5 meV per GPa.", "The moments are too weak for a slope, at 0.030 μB per atom. From the squeezed cell to the stretched one, the integral of the spin density's size is 0.030, 0.030 and 0.030 μB per atom.", "A slope of under 1 eV in the volume is within the method's error, so even its sign is unsure.", "The remaining notes are on the crystal's structure and ground state.", "Its volume ends 7% smaller than in the measured structure from which it began. The calculation leaves out thermal and zero-point expansion.", "The magnetic order is undecided, since the lowest states are too close to rank with confidence.", "The gap depends on the order: in r²SCAN+rVV10 and on the same k-points, another state, with a net moment of 1.0 μB per formula unit, has a gap that is 0.14 eV narrower."]}, "run_times": {"this_property": ["r²SCAN+rVV10 relaxation in a fixed cell, 11 runs (80 atoms, 60 k-points, spin-polarised): from 2.5 min (4 steps) to 16 min (10 steps) on 16 vCPUs, summing to 95 min.", "r²SCAN+rVV10 single point with band energies, 3 runs (80 atoms, 60 k-points, bands at 66 k-points, spin-polarised): 3.1 to 4.8 min each on 16 vCPUs (Intel Xeon), summing to 11 min.", "Together these used 28 vCPU-hours."]}}